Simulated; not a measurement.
{"material": "amorphous Si₈₂Al₁₈ oxynitride with 23% N", "family": "silicate glasses and oxynitrides", "design": {"base": "Si", "second": "Al", "second_percent": 18, "third": null, "third_percent": 0, "fourth": null, "fourth_percent": 0, "nitrogen": 23}, "nominal_atomic_percent": {"Al": 6.63, "N": 14.52, "O": 48.62, "Si": 30.22}, "method": "One cell of this glass, which learned potentials quenched from the melt and DFT then relaxed. One cell's values scatter about the glass's. Springs kept the hot anions from pairing. So fast a quench leaves more disorder than a real glass has, and the composition may really crystallise or unmix. VASP then calculated the cells in r²SCAN+rVV10 at one k-point, without spin. A cell counts as relaxed if no force is over 0.15 eV/Å. A learned potential proposes how the ions follow a strain or a field, and directions in which it slides are pinned. That can leave one cell's modulus a fifth too high. The moduli are Voigt's averages, an upper bound. Neighbours are counted within 1.32 times the cation's usual distance to its three nearest anions, and their means are over the cations. The mean bond length averages each kind of bond's median. The formation energy is from the elements' crystals and molecules, whose runs had their own cutoff and k-meshes, with no correction. The electrons' responses are plain r²SCAN's. The spectrum is of independent electrons on a finer mesh, with the empty bands raised by HSE06's shift. Tauc's line is fitted where α is 30,000 to 200,000 per cm, and no gap is given where it ends well below the cells' lowest transitions. The index is at 633 nm, from ε∞ in a finite field, with that spectrum's dispersion.", "check_against_measurements": {"summary": "Against measurements on dense films and bulk glasses of oxides and oxynitrides, this method's mean error, and its root-mean-square error in a change, were: density 1% low and 5% (45 cases); Young's modulus 18% low and 21% (29 cases); index 1% high and 3% (34 cases); dielectric constant κ 3% low and 37% (76 cases); Tauc gap 13% low and 23% (31 cases, and 1 with no value). Over amorphous materials of all sorts, they were 1% high and 2% for 50 bond lengths, and 1% high and 13% for 53 coordination numbers. No formation energy or thermal conductivity was compared.", "properties": {"density": {"bar": "met", "least_change_taken_as_resolved": "12%"}, "Young's modulus": {"bar": "missed, with an error in a change of 21% (23% among films), against a bar of 11% and 64% for predicting no change", "least_change_taken_as_resolved": "26%"}, "refractive index": {"bar": "missed, with an error in a change of 4.1% among films, against a bar of 3.5% and 19% for predicting no change", "least_change_taken_as_resolved": "7%"}, "dielectric constant κ": {"bar": "missed, with an error in a change of 37% (45% among films), against a bar of 15% and 90% for predicting no change", "least_change_taken_as_resolved": "57%"}, "Tauc gap": {"bar": "missed, with an error in a change of 23%, against a bar of 9% and 39% for predicting no change", "least_change_taken_as_resolved": "26%"}, "mean bond length": {"bar": "missed, with an error in a change of 2.7% among films, against a bar of 2% and 22% for predicting no change", "least_change_taken_as_resolved": "4%"}, "mean coordination number": {"bar": "missed, with an error in a change of 13% (15% among films), against a bar of 10% and 69% for predicting no change", "least_change_taken_as_resolved": "17%"}}}, "atoms_in_the_cell": {"Al": 6, "N": 14, "O": 48, "Si": 30}, "density_g_per_cm3": 2.292, "youngs_modulus_gpa": 82.818, "mean_coordination": 3.944, "mean_bond_length_angstrom": 1.676, "formation_energy_ev_per_atom": -2.449, "static_dielectric_constant": 4.478, "refractive_index": 1.565, "tauc_gap_ev": 4.923, "bulk_modulus_gpa": 50.587, "shear_modulus_gpa": 33.744, "electronic_dielectric_constant": 2.412, "hse06_gap_between_levels_at_gamma_ev": 4.486, "failures": [], "structure_from_the_learned_potential": {"cubic_cell_side_angstrom": 11.243, "positions_angstrom": {"Al": [[3.786, 8.203, 1.356], [3.34, 6.703, 8.919], [6.601, 11.005, 8.066], [10.929, 0.746, 5.884], [4.371, 9.759, 9.801], [1.008, 10.054, 1.619]], "N": [[2.688, 2.589, 8.408], [0.212, 9.089, 3.031], [0.51, 2.326, 6.402], [4.289, 7.635, 2.985], [9.541, 9.007, 6.578], [0.426, 7.252, 5.526], [3.2, 2.525, 10.787], [9.704, 0.178, 10.722], [7.164, 1.114, 9.236], [5.378, 3.63, 9.204], [9.146, 10.086, 1.862], [6.505, 9.275, 2.445], [1.231, 4.679, 6.577], [0.588, 9.458, 11.039]], "O": [[9.523, 6.321, 6.935], [9.092, 1.487, 1.95], [3.677, 10.806, 6.093], [5.524, 9.279, 4.967], [10.681, 4.06, 4.299], [3.5, 0.024, 9.796], [9.627, 0.442, 6.97], [5.079, 0.401, 4.062], [9.654, 7.304, 1.916], [7.736, 3.338, 10.62], [1.704, 6.976, 3.228], [1.007, 0.795, 9.861], [3.873, 2.667, 3.921], [2.108, 6.96, 7.73], [7.787, 0.163, 3.846], [8.295, 5.337, 4.421], [6.266, 0.146, 6.439], [4.947, 6.299, 8.317], [7.556, 7.832, 0.348], [0.205, 0.331, 1.501], [6.509, 7.088, 4.262], [4.73, 3.552, 1.588], [7.066, 5.705, 9.762], [2.683, 9.594, 1.121], [10.268, 1.092, 4.322], [5.842, 4.542, 3.773], [2.302, 9.058, 4.69], [5.592, 9.77, 8.668], [10.894, 10.111, 8.65], [9.077, 5.585, 0.12], [9.458, 3.912, 6.308], [3.054, 6.399, 5.331], [0.975, 10.857, 6.004], [7.143, 4.927, 7.35], [3.343, 5.052, 3.134], [3.837, 1.084, 1.805], [8.253, 2.748, 4.07], [3.024, 5.105, 9.6], [5.719, 1.791, 0.05], [9.282, 4.6, 8.894], [2.582, 7.254, 0.438], [2.451, 0.343, 3.906], [8.269, 10.233, 8.667], [8.764, 8.792, 3.879], [7.36, 5.873, 2.053], [7.186, 10.41, 11.153], [5.057, 8.907, 0.197], [3.063, 8.504, 9.641]], "Si": [[8.314, 4.775, 10.216], [10.243, 7.632, 6.351], [8.753, 5.006, 7.432], [8.407, 6.681, 1.108], [8.896, 1.324, 3.563], [2.538, 1.297, 9.745], [9.623, 10.236, 7.645], [9.873, 8.741, 2.646], [2.319, 10.592, 5.228], [4.481, 3.944, 3.125], [8.138, 11.198, 10.06], [1.754, 6.354, 6.319], [9.073, 3.983, 4.606], [9.865, 0.261, 1.196], [1.676, 3.127, 7.251], [3.643, 3.638, 9.532], [5.666, 8.342, 3.668], [6.033, 5.173, 8.614], [6.939, 5.712, 3.597], [11.199, 3.8, 5.815], [11.212, 10.756, 10.087], [6.634, 9.122, 0.71], [4.343, 2.213, 0.76], [6.487, 2.447, 10.018], [3.18, 6.534, 3.697], [3.795, 1.113, 3.425], [7.934, 9.992, 3.091], [1.068, 8.161, 4.13], [2.02, 8.611, 10.979], [5.188, 10.791, 5.447]]}}, "structure_relaxed_by_dft": {"cubic_cell_side_angstrom": 11.256, "positions_angstrom": {"Al": [[3.791, 8.211, 1.347], [3.348, 6.703, 8.917], [6.621, 10.999, 8.075], [10.936, 0.751, 5.905], [4.38, 9.766, 9.809], [1.014, 10.074, 1.611]], "N": [[2.69, 2.576, 8.42], [0.222, 9.119, 3.03], [0.5, 2.337, 6.414], [4.291, 7.655, 2.981], [9.52, 8.988, 6.606], [0.432, 7.281, 5.532], [3.209, 2.516, 10.797], [9.714, 0.179, 10.734], [7.167, 1.105, 9.243], [5.384, 3.628, 9.219], [9.166, 10.108, 1.868], [6.514, 9.296, 2.443], [1.219, 4.698, 6.574], [0.587, 9.467, 11.052]], "O": [[9.58, 6.286, 6.947], [9.104, 1.492, 1.961], [3.685, 10.825, 6.109], [5.534, 9.304, 4.969], [10.675, 4.082, 4.307], [3.504, 0.013, 9.819], [9.634, 0.43, 6.986], [5.081, 0.411, 4.075], [9.683, 7.326, 1.901], [7.742, 3.326, 10.634], [1.705, 6.996, 3.232], [1.013, 0.78, 9.869], [3.881, 2.688, 3.919], [2.124, 6.973, 7.727], [7.801, 0.156, 3.851], [8.287, 5.348, 4.457], [6.282, 0.146, 6.452], [4.959, 6.306, 8.325], [7.568, 7.845, 0.35], [0.21, 0.334, 1.489], [6.502, 7.108, 4.275], [4.745, 3.551, 1.577], [7.072, 5.694, 9.779], [2.686, 9.602, 1.117], [10.272, 1.103, 4.345], [5.849, 4.557, 3.769], [2.314, 9.086, 4.692], [5.594, 9.777, 8.668], [10.893, 10.106, 8.665], [9.082, 5.584, 0.124], [9.455, 3.889, 6.322], [3.06, 6.399, 5.325], [0.975, 10.881, 6.019], [7.158, 4.928, 7.363], [3.36, 5.077, 3.101], [3.847, 1.085, 1.814], [8.252, 2.751, 4.082], [3.024, 5.1, 9.587], [5.726, 1.778, 0.045], [9.301, 4.589, 8.914], [2.577, 7.263, 0.436], [2.456, 0.364, 3.929], [8.275, 10.24, 8.683], [8.782, 8.797, 3.875], [7.383, 5.899, 2.071], [7.201, 10.429, 11.174], [5.067, 8.918, 0.189], [3.068, 8.512, 9.653]], "Si": [[8.325, 4.764, 10.233], [10.257, 7.629, 6.373], [8.771, 4.992, 7.451], [8.428, 6.693, 1.108], [8.902, 1.329, 3.577], [2.545, 1.293, 9.758], [9.623, 10.23, 7.655], [9.899, 8.76, 2.642], [2.323, 10.616, 5.245], [4.491, 3.958, 3.111], [8.146, 11.214, 10.072], [1.756, 6.369, 6.314], [9.064, 3.991, 4.622], [9.878, 0.271, 1.198], [1.664, 3.143, 7.277], [3.646, 3.631, 9.539], [5.667, 8.365, 3.669], [6.04, 5.171, 8.625], [6.944, 5.733, 3.612], [11.212, 3.807, 5.815], [11.221, 10.762, 10.095], [6.645, 9.138, 0.711], [4.352, 2.206, 0.758], [6.49, 2.44, 10.023], [3.183, 6.549, 3.689], [3.799, 1.131, 3.435], [7.949, 10.0, 3.091], [1.076, 8.189, 4.132], [2.021, 8.624, 10.989], [5.196, 10.812, 5.46]]}}, "run_times": ["melt and quench on the learned potential PET-MAD-S 1.6 (with VASP's single points, to correct its pressure), 6 runs (98 to 103 atoms): 5,255 to 7,282 s each on 4 vCPUs (AMD EPYC, Intel Xeon).", "r²SCAN+rVV10 relaxation in VASP, 6 runs (98 to 103 atoms): 267 to 547 s each on 16 vCPUs (AMD EPYC, Intel Xeon).", "r²SCAN response to a field in VASP, 4 runs (98 to 103 atoms): 703 to 1,832 s each on 16 vCPUs (AMD EPYC, Intel Xeon).", "r²SCAN response to a field in VASP (again, by damped steps, as the Born charges had missed their sum rule) (103 atoms): 1,991 s on 16 vCPUs (AMD EPYC).", "r²SCAN+rVV10 force constants in VASP, 4 runs (98 to 103 atoms): 446 to 771 s each on 16 vCPUs (AMD EPYC).", "r²SCAN+rVV10 elastic constants in VASP, 6 runs (98 to 103 atoms): 616 to 1,513 s each on 16 vCPUs (AMD EPYC, Intel Xeon).", "HSE06 levels in VASP, 4 runs (98 to 103 atoms): 114 to 153 s each on 16 vCPUs (AMD EPYC, Intel Xeon).", "r²SCAN optical spectrum in VASP, 4 runs (98 to 103 atoms): 319 to 822 s each on 16 vCPUs (AMD EPYC, Intel Xeon)."]}